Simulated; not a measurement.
{"formula": "Y2ZrTe4", "space_group": "C2/m", "property": "electric field gradients and quadrupole couplings", "method": {"name": "r²SCAN+rVV10", "program": "dft", "known_error": "In our tests on 74 crystals, 83 quadrupole couplings of various elements lay typically 10% from the measured ones, and within 25% four times in five, though small ones can be far off."}, "notes": ["The gradients are for atoms at rest. Vzz is the tensor's principal value of largest size. A coupling is the size of eQVzz/h, for the isotope's tabulated quadrupole moment Q (Stone, IAEA, INDC(NDS)-0833, 2021). A site's number counts its element's sites in the structure's order.", "Spin–orbit coupling is left out, which can move the gradients at and beside Te. In our tests it moved some heavy elements' by next to nothing, and Bi's in Bi₂Se₃ by over half."], "caution": "Some of these results are doubtful; see the notes after them.", "structure": {"cell": {"a": 15.492, "b": 4.261, "c": 7.518, "beta": 118.75}, "sites": [["Y", "4i", 0.2516, 0, 0.2361], ["Zr", "2a", 0, 0, 0], ["Te", "4i", 0.1126, 0, 0.7804], ["Te", "4i", 0.3798, 0, 0.7108]], "relaxed_in": "r²SCAN+rVV10", "starting_structure": "a calculated one from the Alexandria database"}, "values": {"sites": {"Y": {"Vzz_1e21_V_per_m2": -4.23, "asymmetry": 0.05}, "Zr": {"Vzz_1e21_V_per_m2": -9.08, "asymmetry": 0.61, "Vzz_axis": "at 55° to its shortest bond (to Te)", "isotope": "91Zr", "quadrupole_coupling_size_MHz": 38.6, "highest_NQR_line_MHz": 10.9}, "Te1": {"Vzz_1e21_V_per_m2": 5.29, "asymmetry": 0.98}, "Te2": {"Vzz_1e21_V_per_m2": -7.5, "asymmetry": 0.24}}}, "ground_state": {"method": "r²SCAN+rVV10", "program": "dft", "energy_above_hull_meV_per_atom": 80, "magnetic_order": "none"}, "notes_on_the_results": {"notes": ["At Y, Te1 and Te2, a coarser mesh of k-points may change the gradient by up to a quarter, or by 0.04 × 10²¹ V/m² where it is small.", "Where the asymmetry is near 1, Vzz's sign and axis say little."]}, "run_times": {"this_property": ["r²SCAN+rVV10 single point with electric field gradients, 2 runs (7 atoms): 28 s (960 k-points) and 44 s (1,920 k-points) on 16 vCPUs (Intel Xeon)."]}}